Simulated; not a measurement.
{"material": "Cu(001) on ScN(001) (rock salt structure)", "family": "metal films on covalent crystals", "design": {"metal": "Cu(001)", "substrate": "ScN(001)"}, "interface": "Cu(001) on ScN(001) (rock salt structure)", "metal_structure": "fcc", "model": "A clean film on a clean face, at 0 K. It is strained to a common cell with at least six of its atoms to a layer, and never to a smaller one or a multiple of that, even where the two lattices match, so it usually meets the face at many different sites. The work of adhesion is the work to part them, or twice the metal's surface energy if that is less. The contact angle follows from it by the Young–Dupré equation.", "method": "r²SCAN+rVV10 with PAW at 450 eV, in the DFT code. The learned potential PET-MAD searched for the face's reconstruction and the film's placing, and DFT relaxed the lowest that it found, with the ceramic's lower half held and the film's outer layers rigid. There is no dipole correction. Each material's crystal and surface energy, and an insulator's band edges, were calculated once beforehand, and aren't among this design's timed runs.", "check_against_measurements": {"summary": "This method failed its check. The work of adhesion was compared with published wetting, mostly read at second hand. Nearly all is of liquid drops, whose works were divided by 0.78, the median ratio of the liquids' measured tensions to the calculated surface energies. On 27 pairs, changes were 0.65 J/m² off, where 0.45 was allowed and predicting none gives 0.61, and the values were 0.7 J/m² too high on average, perhaps because the measured faces were oxidised. Changes of metal on one crystal were 0.44 off, against 0.70, and changes of crystal 0.92, against 0.36. The angle was not scored, and the height and the barrier are unchecked. Only six of the listed crystals were compared, and no film of Sb, Bi or a compound.", "properties": {}}, "warnings": ["A barrier below about 1 eV may be no barrier at all, since r²SCAN's Fermi level stops near its own conduction edge, which lies up to 0.8 eV below HSE06's."], "caution": "Some of these results are doubtful; see the notes after them.", "work_of_adhesion_J_per_m2": 1.58, "work_to_part_J_per_m2": 1.58, "work_to_part_before_sides_relax_J_per_m2": 2.13, "work_to_part_by_PET_MAD_J_per_m2": 1.27, "given_back_as_sides_relax_J_per_m2": {"film": 0.53, "ceramic": 0.03}, "contact_angle_degrees": 103, "metal_surface_energy_J_per_m2": 2.02, "ceramic_surface_energy_mean_of_both_faces_J_per_m2": 1.58, "first_layer_above_highest_ceramic_atom_angstrom": 2.32, "first_layer_to_nearest_ceramic_atom": {"Cu–Sc": {"least_angstrom": 2.7, "mean_angstrom": 2.77, "film_atoms": 8, "film_atoms_near_the_least": 8, "near_means_within_angstrom": 0.35}, "Cu–N": {"least_angstrom": 2.05, "mean_angstrom": 2.64, "film_atoms": 8, "film_atoms_near_the_least": 4, "near_means_within_angstrom": 0.35}}, "in_the_top_angstrom_of_a_cell_of_the_bare_face": "1 N and 1 Sc", "area_angstrom2": 50.4, "film_principal_strains": [-0.0033, -0.0033], "angle_as_laid_between_film_shortest_in_plane_bond_and_face_shortest_repeat_degrees": 18.4, "k_mesh": [4, 4, 1], "electron_barrier_with_HSE06_edges_eV": -0.17, "ceramic_HSE06_gap_on_its_mesh_eV": 0.91, "barrier_range_over_the_middle_atoms_eV": 0.29, "barrier_definition": "The bulk's HSE06 conduction edge, lined up on the electrostatic potential at the slab's middle atoms, less the slab's r²SCAN+rVV10 Fermi level. The range is the span of those atoms' line-ups. That span is between single sites of a thin, relaxed slab, and isn't the mean's error. In 173 test designs the innermost atoms alone moved the mean by at most about 0.25 eV.", "bulk_HSE06_and_r2SCAN_edges_seconds_on_16_CPUs": 4, "crystals": ["ScN is indexed in Fm-3m, with a = 4.489 Å, as DFT relaxed it. It started from the Crystallography Open Database's entry 1539297, which PET-MAD relaxed first."], "structure_relaxed_by_PET_MAD": {"cell_angstrom": [[3.174, 6.349, 0.0], [-6.349, 3.174, 0.0], [0.0, 0.0, 25.51]], "elements": ["Sc", "Sc", "Sc", "Sc", "Sc", "N", "N", "N", "N", "N", "Sc", "Sc", "Sc", "Sc", "Sc", "N", "N", "N", "N", "N", "Sc", "Sc", "Sc", "Sc", "Sc", "N", "N", "N", "N", "N", "Sc", "Sc", "Sc", "Sc", "Sc", "N", "N", "N", "N", "N", "Cu", "Cu", "Cu", "Cu", "Cu", "Cu", "Cu", "Cu", "Cu", "Cu", "Cu", "Cu", "Cu", "Cu", "Cu", "Cu", "Cu", "Cu", "Cu", "Cu", "Cu", "Cu", "Cu", "Cu", "Cu", "Cu", "Cu", "Cu", "Cu", "Cu", "Cu", "Cu"], "positions_angstrom": [[-1.587, 4.761, 5.506], [-1.587, 7.936, 5.506], [-4.761, 4.761, 5.506], [1.587, 4.761, 5.506], [-1.587, 1.587, 5.506], [-3.174, 3.175, 5.5], [-3.174, 6.349, 5.5], [-0.0, 0.0, 5.5], [-0.0, 3.175, 5.5], [-0.0, 6.349, 5.5], [-3.174, 3.174, 7.69], [-3.174, 6.349, 7.69], [0.0, 0.0, 7.69], [-0.0, 3.174, 7.69], [-0.0, 6.349, 7.69], [-1.587, 4.762, 7.69], [-1.587, 7.936, 7.69], [-4.762, 4.762, 7.69], [1.587, 4.762, 7.69], [-1.587, 1.587, 7.69], [-1.58, 4.765, 9.933], [-1.591, 7.943, 9.933], [-4.757, 4.756, 9.935], [1.582, 4.758, 9.933], [-1.587, 1.588, 9.926], [-3.177, 3.18, 9.95], [-3.174, 6.349, 9.937], [0.003, -0.005, 9.951], [0.006, 3.179, 9.95], [-0.005, 6.346, 9.95], [-3.152, 3.168, 12.141], [-3.172, 6.349, 12.105], [-6.373, 3.179, 12.144], [-0.005, 3.153, 12.142], [0.005, 6.372, 12.142], [-1.578, 4.782, 12.166], [-1.607, 7.942, 12.167], [-4.739, 4.752, 12.164], [1.581, 4.739, 12.169], [-1.587, 1.588, 12.082], [2.558, 9.375, 14.806], [3.071, 6.966, 14.812], [-1.211, 11.217, 14.221], [0.15, 8.877, 14.802], [0.663, 6.471, 14.8], [4.877, 10.724, 14.232], [-1.954, 7.834, 14.233], [1.488, 11.462, 14.226], [3.201, 11.096, 16.38], [4.112, 8.71, 16.43], [0.017, 12.676, 15.983], [0.826, 10.422, 16.431], [1.608, 7.917, 16.525], [2.404, 5.412, 16.429], [-1.558, 9.507, 16.39], [-0.898, 7.126, 16.421], [2.406, 9.506, 18.229], [3.2, 7.126, 18.229], [-0.768, 11.094, 18.229], [0.025, 8.713, 18.229], [0.819, 6.332, 18.229], [4.787, 10.3, 18.229], [-2.356, 7.919, 18.229], [1.612, 11.887, 18.229], [3.2, 11.094, 20.01], [3.993, 8.713, 20.01], [0.025, 12.681, 20.01], [0.819, 10.3, 20.01], [1.612, 7.919, 20.01], [2.406, 5.538, 20.01], [-1.562, 9.506, 20.01], [-0.768, 7.126, 20.01]]}, "structure_relaxed_by_DFT": {"cell_angstrom": [[3.174, 6.349, 0.0], [-6.349, 3.174, 0.0], [0.0, 0.0, 25.51]], "elements": ["Sc", "Sc", "Sc", "Sc", "Sc", "N", "N", "N", "N", "N", "Sc", "Sc", "Sc", "Sc", "Sc", "N", "N", "N", "N", "N", "Sc", "Sc", "Sc", "Sc", "Sc", "N", "N", "N", "N", "N", "Sc", "Sc", "Sc", "Sc", "Sc", "N", "N", "N", "N", "N", "Cu", "Cu", "Cu", "Cu", "Cu", "Cu", "Cu", "Cu", "Cu", "Cu", "Cu", "Cu", "Cu", "Cu", "Cu", "Cu", "Cu", "Cu", "Cu", "Cu", "Cu", "Cu", "Cu", "Cu", "Cu", "Cu", "Cu", "Cu", "Cu", "Cu", "Cu", "Cu"], "positions_angstrom": [[-1.587, 4.761, 5.506], [-1.587, 7.936, 5.506], [-4.761, 4.761, 5.506], [1.587, 4.761, 5.506], [-1.587, 1.587, 5.506], [-3.174, 3.175, 5.5], [-3.174, 6.349, 5.5], [-0.0, 0.0, 5.5], [-0.0, 3.175, 5.5], [-0.0, 6.349, 5.5], [-3.174, 3.174, 7.69], [-3.174, 6.349, 7.69], [0.0, 0.0, 7.69], [0.0, 3.174, 7.69], [0.0, 6.349, 7.69], [-1.587, 4.762, 7.69], [-1.587, 7.936, 7.69], [-4.762, 4.762, 7.69], [1.587, 4.762, 7.69], [-1.587, 1.587, 7.69], [-1.578, 4.762, 9.936], [-1.588, 7.942, 9.936], [-4.759, 4.754, 9.936], [1.582, 4.759, 9.936], [-1.586, 1.586, 9.929], [-3.177, 3.178, 9.952], [-3.173, 6.348, 9.941], [0.006, -0.005, 9.952], [0.006, 3.178, 9.952], [-0.003, 6.343, 9.952], [-3.152, 3.169, 12.155], [-3.171, 6.347, 12.104], [-6.368, 3.177, 12.158], [-0.002, 3.152, 12.157], [0.006, 6.368, 12.157], [-1.579, 4.784, 12.16], [-1.609, 7.938, 12.162], [-4.733, 4.755, 12.16], [1.586, 4.734, 12.162], [-1.586, 1.586, 12.076], [2.564, 9.372, 14.784], [3.053, 6.965, 14.787], [-1.238, 11.213, 14.187], [0.158, 8.882, 14.779], [0.648, 6.478, 14.781], [4.876, 10.757, 14.189], [-1.921, 7.829, 14.19], [1.49, 11.438, 14.187], [3.193, 11.098, 16.339], [4.106, 8.711, 16.394], [0.017, 12.683, 15.914], [0.818, 10.423, 16.391], [1.605, 7.922, 16.493], [2.395, 5.42, 16.391], [-1.566, 9.51, 16.339], [-0.896, 7.133, 16.389], [2.401, 9.509, 18.167], [3.195, 7.128, 18.167], [-0.773, 11.096, 18.167], [0.02, 8.715, 18.167], [0.814, 6.334, 18.167], [4.782, 10.302, 18.167], [-2.36, 7.922, 18.167], [1.608, 11.89, 18.167], [3.195, 11.096, 19.947], [3.988, 8.715, 19.947], [0.02, 12.683, 19.947], [0.814, 10.302, 19.947], [1.608, 7.922, 19.947], [2.401, 5.541, 19.947], [-1.567, 9.509, 19.947], [-0.773, 7.128, 19.947]]}, "notes_on_the_results": {"known_limit": "The size of a negative barrier is unsure. Such a value says only that this method finds no barrier, with r²SCAN+rVV10's Fermi level above even HSE06's bulk conduction edge. Electrons can then enter the ceramic and bend its bands over 1 to 3 nm, so the value depends on the depth at which it's read, which here is the middle of a thin slab. On TiO₂ and titanates, and less so on NaTaO₃ and WO₃, a negative value may come more from the line-up than from bending, as it depends on which atoms place the edge. Which atoms place the edge correctly wasn't established.", "warnings": ["With so narrow a gap in HSE06, the slab probably has next to none in r²SCAN, so the barrier means little."]}, "run_times": ["search of a film's placings with PET-MAD (72 atoms): 79 s on 16 vCPUs (AMD EPYC).", "r²SCAN+rVV10 relaxation of a slab, 5 runs (32 to 72 atoms): 49 to 331 s each on 16 vCPUs (Intel Xeon).", "r²SCAN+rVV10 levels of a slab (72 atoms): 54 s on 16 vCPUs (Intel Xeon)."]}